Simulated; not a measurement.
{"formula": "Sc3Mg2Ga4", "space_group": "C2/m", "property": "electric field gradients and quadrupole couplings", "method": {"name": "r²SCAN", "program": "dft", "known_error": "In our tests on 74 crystals, 83 quadrupole couplings of various elements lay typically 10% from the measured ones, and within 25% four times in five, though small ones can be far off."}, "notes": ["The gradients are for atoms at rest. Vzz is the tensor's principal value of largest size. A coupling is the size of eQVzz/h, for the isotope's tabulated quadrupole moment Q (Stone, IAEA, INDC(NDS)-0833, 2021). A site's number counts its element's sites in the structure's order."], "caution": "Some of these results are doubtful; see the notes after them.", "values": {"sites": {"Sc1": {"Vzz_1e21_V_per_m2": -3.18, "asymmetry": 0.11, "isotope": "45Sc", "quadrupole_coupling_size_MHz": 16.9, "highest_NQR_line_MHz": 3.63}, "Sc2": {"Vzz_1e21_V_per_m2": -2.94, "asymmetry": 0.25, "isotope": "45Sc", "quadrupole_coupling_size_MHz": 15.7, "highest_NQR_line_MHz": 3.34}, "Mg": {"Vzz_1e21_V_per_m2": 1.63, "asymmetry": 0.34, "isotope": "25Mg", "quadrupole_coupling_size_MHz": 7.85, "highest_NQR_line_MHz": 2.3}, "Ga1": {"Vzz_1e21_V_per_m2": -6.33, "asymmetry": 0.73, "Vzz_axis": "along b", "isotope": "69Ga", "quadrupole_coupling_size_MHz": 26.2, "highest_NQR_line_MHz": 14.2}, "Ga2": {"Vzz_1e21_V_per_m2": 4.52, "asymmetry": 0.68, "Vzz_axis": "at 83° to its shortest bond (to Ga)", "isotope": "69Ga", "quadrupole_coupling_size_MHz": 18.7, "highest_NQR_line_MHz": 10.0}}}, "structure": {"cell": {"a": 10.302, "b": 4.447, "c": 8.456, "beta": 118.5}, "sites": [["Sc", "2a", 0, 0, 0], ["Sc", "4i", 0.345, 0, 0.3244], ["Mg", "4i", 0.3678, 0, 0.7004], ["Ga", "4i", 0.0513, 0, 0.3883], ["Ga", "4i", 0.2801, 0, 0.9462]], "relaxed_in": "r²SCAN", "starting_structure": "a calculated one from the Alexandria database"}, "ground_state": {"method": "r²SCAN", "program": "dft", "energy_above_hull_meV_per_atom": 72, "magnetic_order": "none"}, "notes_on_the_results": {"notes": ["By Löwdin's projections, Ga1's p orbital along the axis of Vzz holds 1.12 electrons, and the two across it 0.92 each on average; Ga2's p orbital along the axis of Vzz holds 0.87 electrons, and the two across it 0.90 each on average. These counts move charge from anions to cations, so they compare only between sites with like neighbours, and to about 0.03 electron. In our tests an imbalance of under 0.2 electron followed the gradient poorly.", "At Sc1, Sc2 and Mg, a coarser mesh of k-points may change the gradient by up to a quarter, or by 0.04 × 10²¹ V/m² where it is small."]}, "run_times": {"this_property": ["r²SCAN single point with electric field gradients, 2 runs (9 atoms): 20 s (1,176 k-points) and 33 s (2,592 k-points) on 16 vCPUs (AMD EPYC).", "r²SCAN single point (9 atoms, 540 k-points): 11 s on 16 vCPUs (AMD EPYC).", "Together these used 17 vCPU-minutes."]}}